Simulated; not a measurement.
{"formula": "Y2ZnSe", "space_group": "R-3m", "property": "Bader charges", "method": {"name": "r²SCAN, with Bader's analysis of the density", "program": "our DFT code", "known_error": "In our tests on over 100 crystals, our DFT code's and VASP's mean charges of an element differed by 0.01 e in the median, and by about 0.3 e at most, in perchlorates, where our DFT code's match a calculation with all the electrons."}, "notes": ["A Bader charge is not an oxidation state: in a salt it's usually smaller, and in an alloy it also counts how the atoms share the space.", "Our own script averages the atoms' charges, and gives any maximum of the density on a bond between two like atoms of a non-metal or metalloid to those atoms.", "Electrons between the atoms, as in an electride, count as an atom's unless the density has a maximum there."], "caution": "The crystal's structure or ground state is in some doubt; see the notes after the results.", "structure": {"cell": {"a": 3.944, "c": 21.923}, "sites": [["Y", "6c", 0, 0, 0.248], ["Zn", "3a", 0, 0, 0], ["Se", "3b", 0, 0, 0.5]], "relaxed_in": "r²SCAN", "starting_structure": "a calculated one from the Alexandria database"}, "values": {"mean_charges_e": {"Y": 1.64, "Zn": -1.73, "Se": -1.55}, "mean_basin_volumes_Å3": {"Y": 17.1, "Zn": 33.3, "Se": 30.9}}, "ground_state": {"method": "r²SCAN", "program": "our DFT code", "energy_above_hull_meV_per_atom": 58, "magnetic_order": "none"}, "notes_on_the_results": {"notes": ["The remaining notes are on the crystal's structure and ground state.", "The crystal lies 58 meV per atom above another structure of this formula, one from Alexandria in space group Cmcm."]}, "run_times": {"this_property": ["Our DFT code, r²SCAN single point with Bader charges (4 atoms, 2,646 k-points): 30 s on 4 vCPUs (Intel Xeon)."]}}